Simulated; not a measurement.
{"formula": "Sc8IrAl2", "space_group": "Immm", "property": "orbital make-up of the electronic states", "method": {"name": "r²SCAN, with Löwdin's projections of the states", "program": "our DFT code", "known_error": "In our tests on 61 crystals, our DFT code and VASP agreed within 0.05 eV on a centre and 1 point on a share nine times in ten, but another choice of orbitals often changes a share by 10 to 60% of itself, and typically moves a centre by 0.1 eV, or by 0.3 for an early metal's d and 0.7 for a metal's p."}, "notes": ["Our DFT code projects the states on free atoms' orbitals, made orthogonal by Löwdin's method, and our own script averages over energy, so counts and shares are approximate.", "A shell's centre is the mean energy of the middle 80% of its filled states, over all its element's atoms, and its marks are the means around their 10% and 90% points. Its count includes its share of the bonds, so a formally empty shell has one too.", "Energies are from the Fermi level, and states are counted down to −12 eV, or −17 for Sc 3d and Al 3p. A shell may have gaps between its marks, so its centre is a mean and needn't be a level. Weight in a distant band can pull a mark far out, and the centre too.", "Densities of states are of both spins, and are converged to about 5%, except beside narrow peaks and in dips. Those at the Fermi level are averaged over about 0.1 eV, so beside a steep edge they take in its tail.", "The rest of the states lies in shells that aren't named, such as most elements' outer s, or in no orbital, as between the atoms. Most metals' empty p shells aren't projected on, so their neighbours' counts and shares take in part of that weight.", "The d shell of Sc is wide enough to take in part of the neighbours' states, so its weight in the filled states and at the Fermi level can be too high.", "These states are calculated without spin–orbit coupling, which would split Ir 5d.", "The remaining notes are on the crystal's structure and ground state.", "r²SCAN can give a metal moments that are too large, or that the real one lacks, and can choose the wrong order."], "values": {"filled_shells": {"Sc 3d": {"electrons_per_atom": 1.9, "centre_eV": -1.48, "lower_mark_eV": -3.8, "upper_mark_eV": -0.3}, "Ir 5d": {"electrons_per_atom": 8.0, "centre_eV": -3.35, "lower_mark_eV": -3.7, "upper_mark_eV": -2.6}, "Al 3p": {"electrons_per_atom": 2.9, "centre_eV": -1.94, "lower_mark_eV": -3.5, "upper_mark_eV": -0.8}}, "states_at_the_fermi_level_per_eV_per_atom": 0.78, "mean_states_per_eV_per_atom_in_ranges_from_the_fermi_level": {"−1.5 to 0 eV": 0.8, "−0.3 to 0 eV": 0.6, "0 to 0.3 eV": 1.03, "0 to 1.5 eV": 1.14}, "shares_at_the_fermi_level_percent": {"Sc 3d": 83, "Al 3p": 4, "Ir 5d": 1, "the rest": 11}, "states_at_the_fermi_level_per_eV_per_atom_of_its_element": {"Sc 3d": 0.89, "Ir 5d": 0.11, "Al 3p": 0.19}}, "structure": {"cell": {"a": 4.943, "b": 6.508, "c": 14.715}, "sites": [["Sc", "4g", 0, 0.2493, 0], ["Sc", "4i", 0, 0, 0.1879], ["Sc", "8l", 0, 0.2367, 0.3676], ["Ir", "2b", 0, 0.5, 0.5], ["Al", "4j", 0.5, 0, 0.3142]], "relaxed_in": "r²SCAN", "starting_structure": "a calculated one from the Alexandria database"}, "ground_state": {"method": "r²SCAN", "program": "our DFT code", "energy_above_hull_meV_per_atom": 54, "magnetic_order": "ferromagnetic"}, "notes_on_the_results": {"notes": ["Within 1.5 eV of the Fermi level the density of states, per eV and atom and averaged over about 0.1 eV, is highest (1.31) at +1.30 eV. Within 1.5 eV of the Fermi level it is lowest (0.59) at −0.15 eV."]}, "run_times": {"this_property": ["Our DFT code, r²SCAN single point with density of states (11 atoms, 8×8×8 k-mesh, 14×14×14 k-mesh for the density of states, spin-polarised): 1.9 min on 16 vCPUs (AMD EPYC)."]}}